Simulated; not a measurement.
{"title": "A matched pair for the selective deposition of Ru: Ru(tmm)(CO)₃, with hexyne as the inhibitor, on oxidised Ru and on SiO₂", "precursor": "Ru(tmm)(CO)₃ [tricarbonyl(trimethylenemethane)ruthenium]", "inhibitor": "hexyne [3-hexyne]", "series": ["Selective deposition: Ru(tmm)(CO)₃ [tricarbonyl(trimethylenemethane)ruthenium], after hexyne [3-hexyne], on two surfaces. The first is each member in turn, and the second is amorphous SiO₂ with 4.1 OH per nm²", "Selective deposition: Ru(tmm)(CO)₃ [tricarbonyl(trimethylenemethane)ruthenium], after each inhibitor, on two surfaces. The first is a disordered RuO₂ layer on Ru(0001), with 3.8 OH per nm² (a model of ruthenium's native oxide), and the second is amorphous SiO₂ with 4.1 OH per nm²"], "method": "Plane-wave PAW DFT, on periodic slabs. Learned potentials quenched any glass and proposed the poses and paths, and r²SCAN+rVV10 refined the lowest, so it gives the structures, bond lengths and charges. The other functionals' energies are single points on those structures, with hybrids only where the slab has a gap. A lower pose or path may exist, and only a few sorts of first reaction were searched. On a layer those were up to three sorts at what is left of the surface, and one attack on the inhibitor.", "known_errors": "Such calculations failed our test of whether they predict a measured selectivity. A kinetic rule, which we fixed beforehand, turned their energies into a call of growth on one surface, on the other, or with no selectivity. It was right for 22 of 50 published cases (44%), where always saying “no selectivity” is right for 25. Of the 25 selective cases it got 6 and had 3 backwards, and it called 9 of the other 25 selective. Where all the functionals agreed it was right for 19 of 38. On 24 further cases it got 11, as does that same guess. This tests the slabs, the energies and that rule together, and says nothing of any one energy's accuracy. The simpler comparisons of rates that are given here weren't tested themselves, and neither they nor the methods' agreement should be read as a forecast of whether or where a film grows. Each surface is one small, ideal patch, which is taken to stay as it is. A rate is that of the most reactive site that was found, however scarce, so a face with few such sites can seem as reactive as one with many. Steps, grain boundaries, dirt, later reactions, the precursor's decomposition in the gas and the growth of nuclei are left out, so a ratio of first steps' rates isn't a film's selectivity. This method's transition states missed our check against measurements: r²SCAN+rVV10 put 18 of 19, mostly of small molecules on silicon and metals, lower against the gas than experiments do, and was off by 0.38 eV on average (76% of their mean size, or 3.7 decades in a rate at 250 °C), and rev-vdW-DF2 by 0.30 eV (59%). A second check judged r²SCAN+rVV10's mean errors by pass marks that we fixed beforehand. Its measurements are mostly of small molecules, and its desorptions mostly of weakly bound ones, near 200 K. The 55 free-energy barriers to desorption from metals were 22% off, mostly too high, which passes, but is no better than guessing one value for all (rev-vdW-DF2 was 30% off, mostly too low, and misses). Without Au and Ag r²SCAN+rVV10's error is 32%, which would miss. The 31 on bare oxides and graphite were 18% off, which passes (rev-vdW-DF2 was 29% off, and misses). The 20 prefactors of desorption were 1.5 decades off, mostly too high, which only just passes, but is no better than guessing one value for all. The 16 free-energy barriers to a first reaction on metals were 26% off, mostly too low, which misses (rev-vdW-DF2 was 26% off, mostly too low, and misses). The 14 free-energy barriers to a layer's decomposition on metals were 51% off, mostly too high, which misses, and is no better than guessing one value for all (rev-vdW-DF2 was 50% off, and misses). The worst was four times too high, in a perfect layer that left its fragments no free site, and 3 more layers gave no value. The 10 chances that a precursor reacts at a collision were 4.2 decades off, too high in 8, which misses, and is no better than guessing one value for all (rev-vdW-DF2 was 4.0 decades off, too high in 8, and misses). About half of those references are our estimates from the dose that saturates a face, whereas the calculation is for its best site. The 12 chances that H₂ or CH₄ reacts at a collision with a metal were 1.6 decades off, too high in 12, which passes (rev-vdW-DF2 was 1.0 decades off, too high in 10, and passes). The 43 full layers' densities were 27% off, which misses. On metals the outcome was right for 42 of 43 molecules that react on heating, and 18 of 27 that leave whole, which misses. Another 5 of its slowest cases hadn't ended. No rate was checked for a precursor of Mo, Ru or Hf, on a native oxide, or for any precursor on a layer. The SiO₂ slab isn't in its lowest form. The values here count from the slab as it was prepared, unless they say otherwise.", "definitions": "Energies are electronic ones, in eV, with no zero-point term. A binding energy, a top and a reaction energy count from the surface and the molecule apart, and are negative where they lie lower. A reaction's top is its highest saddle, or what stands in for one, and its products may lie higher still. Its barrier is that top above the whole molecule's bound state, as it's given. No barrier was searched between that state and the gas or a path's start, so the desorption barrier is taken as the binding's size. A reaction's values are those of the site where its path was followed, and its product may lie lower at another. A table of the fastest reaction's rates takes each method's own fastest at each temperature. But on a layer each reaction's way in from the gas was followed too, and gives the top where it's the harder step. A star marks what is bound to the surface, and ·H a molecule or ligand that has taken up a hydrogen.", "rates": {"about": "Rates are by transition-state theory, from each named method's energies on r²SCAN+rVV10's structures, with a value for each temperature. The spread is the range of the methods' logarithms. rev-vdW-DF2 and optB88-vdW are close kin, so their agreement shows little. Gases are ideal, with their translation, rigid rotation, symmetry number and spin. Calculated vibrations are r²SCAN+rVV10's harmonic ones, of the whole molecule and of the surface's light atoms that it engages. A small imaginary one counts as real, and any under 50 cm⁻¹ is raised to that. Estimated vibrations come from a rule of ours, which turns a gas's rigid motions into soft vibrations and is fitted to calculated ones, so their prefactors are only typical ones. On 919 calculated states, most of them outside that fit, it misses the free energy's thermal part by 12% on average (about 13-fold in a rate at 280 °C), and by far more with bulky ligands, so it's shifted to match a like calculated state where there is one. For a bulky precursor that is bonded or reacting on an insulator's layer, that shift instead comes from fits of ours to how tightly its structure is held, made on about 4,000 calculated states. With each face left out in turn, they miss those states' thermal part by 5% on average (about threefold in a rate at 250 °C). They're less sure in the most crowded states, and at a top that is no saddle. On a conductor's layer the same fits are used, and are less sure, since they were made on insulators. They're corrected there by half of their mean miss on the clean face, for that precursor or else for others. Every site is taken to cover 0.2 nm², to match the calculated one, to ignore its neighbours and to trap each molecule that strikes it while it's empty. Desorption follows from that by detailed balance. “At once” marks a constant over kT/h, about 10¹³ s⁻¹, where this theory fails and no spread is given. A reaction's rate is how fast an unreacted site is converted for good, if that were its only reaction. A product can fall back until its by-product leaves, or until a further step uses it up, which is assumed to take a second. Only the time that a site spends unreacted is counted, so a rate can exceed that step's. The rate includes the wait for a molecule, so it can't exceed the collisions, and methods that all reach that limit may still differ on the barrier. Tunnelling, other conformers and a weakly bound molecule's free gliding are left out, so the spread isn't the whole error. These are single steps on an ideal face, and not rates of growth.", "celsius": [150, 250, 350], "pressures_Pa": {"precursor": 10, "inhibitor": 100}}, "surfaces": {"oxidised Ru": {"is": "a disordered RuO₂ layer on Ru(0001), with 3.8 OH per nm² (a model of ruthenium's native oxide)", "note": "This is one patch of 1.6 nm², whose sites differ from each other and from other patches', and it has many forms of much the same energy. Its thickness and oxygen content were set, and not calculated. In r²SCAN+rVV10 some of its Ru have weak moments, which weren't checked against a measurement.", "work_function_eV": {"r²SCAN+rVV10": 5.54}}, "SiO₂": {"is": "amorphous SiO₂ with 4.1 OH per nm²", "note": "This is one patch of 1.5 nm² of one glass, whose sites differ from each other and from other patches'. It has strained small rings, and hollows about 5 Å deep.", "its_form_here": "These are the values of another form of the surface, 0.02 eV below the prepared one in r²SCAN+rVV10, to which it relaxed once a molecule was taken off.", "slab's_band_edges_from_the_vacuum_eV": {"r²SCAN+rVV10": {"highest_filled": -7.92, "lowest_empty": -1.73}, "HSE06-D3(BJ)": {"highest_filled": -8.86, "lowest_empty": -1.55}}}}, "precursor_on_the_clean_surfaces": {"oxidised Ru": {"cell": "1.57 nm², 132 atoms before the gas, 1×1 k-points and 540 eV", "whole_molecule": {"shortest_distances_Å": {"its C to the face's Ru": 1.89, "its Ru to the face's O": 1.97}, "its_most_stretched_bond": "Ru–C, by 44%", "bader_charge_of_the_bound_molecule_e": 0.23, "binding_energy_eV": {"r²SCAN+rVV10": -1.14, "rev-vdW-DF2": -0.59, "optB88-vdW": -0.79, "spread": "0.55 eV (48%)"}, "vibrations": "calculated", "desorption": {"log10_prefactor_per_second_at_250_C": 19.6, "log10_rate_constant_per_second": {"r²SCAN+rVV10": [7.1, 9.5, 11.1], "rev-vdW-DF2": ["at once", "at once", "at once"], "optB88-vdW": [11.3, 12.9, "at once"]}}}, "fastest_reaction_by_r²SCAN+rVV10_at_250_C": {"equation": "O–H* + Ru(tmm)(CO)₃ → O–Ru(CO)₃(tmm·H)*", "sort": "addition of the face's O–H to its tmm ligand and its Ru", "lengths_at_its_top_Å": {"O–H, parting": 1.0, "H–C, forming": 1.8, "Ru–O, forming": 2.73}, "bader_charge_of_the_gas's_atoms_at_its_end_e": 0.48, "reaction_energy_eV": {"r²SCAN+rVV10": -1.54, "rev-vdW-DF2": -1.25, "optB88-vdW": -1.56, "spread": "0.31 eV (20%)"}, "vibrations": "calculated", "log10_prefactor_per_second_at_250_C": 14.5}, "other_reactions": [{"equation": "Ru(tmm)(CO)₃ → Ru(tmm)(CO)₂* + CO*, and then CO leaves to the gas", "r²SCAN+rVV10": {"reaction_energy_with_the_by_product_in_the_gas_eV": 0.74}}, {"equation": "Ru(tmm)(CO)₃ → C₇H₅O₃Ru* + H*, by C–H scission", "r²SCAN+rVV10": {"reaction_energy_eV": -0.24}}, {"equation": "Ru(tmm)(CO)₃ → Ru(tmm)(CO)₂* + CO", "r²SCAN+rVV10": {"reaction_energy_with_the_by_product_in_the_gas_eV": 0.33, "the_same_with_the_product_settled_to_a_lower_form_which_the_rates_do_not_use_eV": -0.47}}, {"equation": "Ru(tmm)(CO)₃ → Ru(CO)₃* + tmm*", "r²SCAN+rVV10": {"reaction_energy_eV": -0.67}}]}, "SiO₂": {"cell": "1.45 nm², 101 atoms before the gas, 1×1 k-points and 540 eV", "whole_molecule": {"shortest_distances_Å": {"its O to the face's H": 2.04}, "bader_charge_of_the_bound_molecule_e": 0.04, "binding_energy_eV": {"r²SCAN+rVV10": -0.86, "rev-vdW-DF2": -0.73, "optB88-vdW": -1.06, "HSE06-D3(BJ)": -0.93, "ωB97M-V": -0.89, "spread": "0.33 eV (38%)"}, "vibrations": "calculated", "desorption": {"log10_prefactor_per_second_at_250_C": 17.6, "log10_rate_constant_per_second": {"r²SCAN+rVV10": [8.8, 10.5, 11.6], "rev-vdW-DF2": [10.3, 11.7, 12.7], "optB88-vdW": [6.3, 8.5, 9.9], "HSE06-D3(BJ)": [7.9, 9.8, 11.0], "ωB97M-V": [8.4, 10.2, 11.4], "spread": [4.0, 3.2, 2.8]}}}, "fastest_reaction_by_r²SCAN+rVV10_at_250_C": {"equation": "O–H* + Ru(tmm)(CO)₃ → O–Ru(CO)₃(tmm·H)*", "doubts": ["Some of these results are doubtful; see the notes after them."], "sort": "addition of the face's O–H to its tmm ligand and its Ru", "lengths_at_its_top_Å": {"O–H, parting": 1.51, "H–C, forming": 1.3, "Ru–O, forming": 3.41}, "bader_charge_of_the_gas's_atoms_at_its_end_e": 0.73, "reaction_energy_eV": {"r²SCAN+rVV10": -1.23, "rev-vdW-DF2": -1.05, "optB88-vdW": -1.39, "HSE06-D3(BJ)": -1.19, "ωB97M-V": -1.33, "spread": "0.34 eV (28%)"}, "vibrations": "calculated", "log10_prefactor_per_second_at_250_C": 12.0, "notes_on_the_results": {"doubts": ["By r²SCAN+rVV10 at 250 °C its product mostly falls back, so its rate rests on the assumed further step, and would be higher if that is quicker.", "Its reaction energy is that of a lower form of the product, to which no way was calculated."]}}, "other_reactions": [{"equation": "Ru(tmm)(CO)₃ → Ru(tmm)(CO)₂* + CO", "doubts": ["Some of these results are doubtful; see the notes after them."], "r²SCAN+rVV10": {"reaction_energy_with_the_by_product_in_the_gas_eV": 0.93}, "notes_on_the_results": {"doubts": ["Its saddle is very loose, or another motion's."]}}]}}, "inhibitor_on_the_clean_surfaces": {"oxidised Ru": {"cell": "1.57 nm², 132 atoms before the gas, 1×1 k-points and 540 eV", "whole_molecule": {"shortest_distances_Å": {"its C to the face's Ru": 2.06}, "its_most_stretched_bond": "C–C, by 5%", "bader_charge_of_the_bound_molecule_e": 0.19, "binding_energy_eV": {"r²SCAN+rVV10": -1.39, "rev-vdW-DF2": -1.0, "optB88-vdW": -1.23, "spread": "0.39 eV (28%)"}, "vibrations": "calculated", "desorption": {"log10_prefactor_per_second_at_250_C": 19.0, "log10_rate_constant_per_second": {"r²SCAN+rVV10": [3.3, 6.4, 8.4], "rev-vdW-DF2": [8.0, 10.1, 11.5], "optB88-vdW": [5.3, 7.9, 9.7], "spread": [4.7, 3.7, 3.1]}}}, "fastest_reaction_by_r²SCAN+rVV10_at_250_C": {"equation": "hexyne → C₆H₁₀*, with new covalent bonds (one of its paths)", "doubts": ["Some of these results are doubtful; see the notes after them."], "sort": "a reaction in which the face's O–H bond parts", "lengths_at_its_top_Å": {"O–H, parting": 0.97, "C–O, forming": 2.36}, "bader_charge_of_the_gas's_atoms_at_its_end_e": 1.42, "reaction_energy_eV": {"r²SCAN+rVV10": -3.33, "rev-vdW-DF2": -3.07, "optB88-vdW": -3.16, "spread": "0.26 eV (8%)"}, "vibrations": "calculated", "log10_prefactor_per_second_at_250_C": 13.8, "notes_on_the_results": {"doubts": ["One of its bonds parts where no saddle was located, so its saddle is that of another stage."]}}, "other_reactions": [{"equation": "hexyne → C₆H₁₀*, with new covalent bonds (one of its paths)", "doubts": ["Some of these results are doubtful; see the notes after them."], "r²SCAN+rVV10": {"reaction_energy_eV": -3.35}, "notes_on_the_results": {"doubts": ["Its reaction energy is that of a lower form of the product, to which no way was calculated."]}}, {"equation": "hexyne → C₆H₉* + H*, by C–H scission", "r²SCAN+rVV10": {"reaction_energy_eV": -1.02}, "notes_on_the_results": {"doubts": ["At 250 °C its product mostly falls back."]}}, {"equation": "O–H* + hexyne → O–(hexyne·H)*", "r²SCAN+rVV10": {"reaction_energy_eV": -1.78}}]}}, "inhibitor_layers": {"oxidised Ru": {"form": "a layer of C₆H₁₀ from hexyne, held by C–O bonds (hexyne → C₆H₁₀*)", "doubts": ["Some of these results are doubtful; see the notes after them."], "molecules_in_the_cell": 1, "molecules_per_nm2": 0.6, "height_Å": 3.5, "bonds_to_the_face": {"C–O": {"for_each_molecule": 2.0, "mean_Å": 1.35}}, "share_of_the_face_hidden_from_above": 0.23, "widest_opening_from_above_Å": 8.9, "face's_protons_left_in_the_cell": {"O–H": 6}, "energy_of_adding_the_first_eV": {"r²SCAN+rVV10": -3.35, "rev-vdW-DF2": -3.1, "optB88-vdW": -3.18, "spread": "0.25 eV (7%)"}, "notes_on_the_results": {"doubts": ["The layer that we call full hides 23% of the face, not counting the face's own groups, and has an opening 8.9 Å wide. One more molecule can be added, and only our criterion on its energy stops the layer there."]}}, "SiO₂": {"form": "a layer of C₆H₁₁ from hexyne, held by C–O bonds, in place of some of the face's H (hexyne + H* → C₆H₁₁*)", "doubts": ["Some of these results are doubtful; see the notes after them."], "molecules_in_the_cell": 5, "molecules_per_nm2": 3.4, "height_Å": 4.4, "bonds_to_the_face": {"C–O": {"for_each_molecule": 1.0, "mean_Å": 1.39}}, "share_of_the_face_hidden_from_above": 0.94, "widest_opening_from_above_Å": 1.2, "widest_opening_with_one_missing_Å": 4.1, "face's_protons_left_in_the_cell": {"O–H": 1}, "energy_of_adding_the_first_eV": {"r²SCAN+rVV10": -1.68, "rev-vdW-DF2": -1.61, "optB88-vdW": -1.79, "HSE06-D3(BJ)": -1.78, "ωB97M-V": -1.64, "spread": "0.18 eV (11%)"}, "notes_on_the_results": {"doubts": ["By r²SCAN+rVV10 this form wouldn't be taken up in 100 s at 100 Pa and then stay for a second, between 100 and 300 °C, so the layer may not form.", "The layer with a hole lies 0.3 eV above the best packing of as many molecules, and one of its face's atoms is 1.6 Å from its place on the clean face. So the hole may be more reactive than a site that was never filled."]}}}, "precursor_on_a_full_layer": {"oxidised Ru": {"cell": "1.57 nm², with 148 atoms in the slab and its layer, 1×1 k-points and a cutoff of 540 eV", "not_searched": ["No attack on the inhibitor was searched, since none of the usual sorts suits it and this precursor.", "The clean face's reaction Ru(tmm)(CO)₃ → Ru(CO)₃* + tmm* wasn't searched here.", "The clean face's reaction Ru(tmm)(CO)₃ → C₇H₅O₃Ru* + H*, by C–H scission wasn't searched here.", "The clean face's reaction Ru(tmm)(CO)₃ → Ru(tmm)(CO)₂* + CO*, and then CO leaves to the gas wasn't searched here."], "whole_molecule": {"shortest_distances_Å": {"its O to the face's H": 2.08}, "height_of_its_Ru_above_the_undisturbed_layer's_highest_heavy_atom_Å": -0.2, "bader_charge_of_the_bound_molecule_e": 0.02, "binding_energy_eV": {"r²SCAN+rVV10": -1.01, "rev-vdW-DF2": -0.78, "optB88-vdW": -1.07, "spread": "0.29 eV (29%)"}, "vibrations": "estimated", "desorption": {"log10_prefactor_per_second_at_250_C": 17.6, "log10_rate_constant_per_second": {"r²SCAN+rVV10": [6.9, 8.9, 10.3], "rev-vdW-DF2": [9.6, 11.1, 12.1], "optB88-vdW": [6.1, 8.3, 9.8], "spread": [3.5, 2.8, 2.3]}}}}, "SiO₂": "It wasn't calculated, since this layer isn't shown to stay at any of these temperatures, by any of the methods."}, "precursor_on_a_layer_with_one_molecule_missing": {"oxidised Ru": "The cell holds one molecule, so this is the clean surface.", "SiO₂": "It wasn't calculated, since this layer isn't shown to stay at any of these temperatures, by any of the methods."}, "comparison": {"about": "These are calculated steps on ideal slabs, and no forecast of whether or where a film grows, even where the methods agree. A rule that we built on such steps called 22 of 50 published cases of selective deposition rightly (44%), where always saying “no selectivity” gets 25. What follows comes from the same states as the rates above. The precursor's uptake is how often an empty site gains it for at least a second. Where the bound molecule stays that long, every collision is assumed to count, less any that a calculated saddle before that state turns back. Otherwise it's the collisions times the chance of its likeliest reaction that leaves its central atom there. It has a range where a product can fall back or carry that atom off, or where the whole molecule, if it ignored its neighbours, would fill most sites but leaves within a second, as the further step that uses that state up takes a second or no time. Where r²SCAN+rVV10 has a by-product leave within that second, its calculated exit is the further step, and gives no range. By our own criterion the inhibitor stays where a lone molecule takes the layer's form within 100 s at 100 Pa, and then can't return to the gas within a second. A form that loses an H to a metal, or an acidic one to a bare metallic nitride's N or a metal's adsorbed O (whose hop to the metal is assumed), stays instead unless it's over 0.2 eV uphill in free energy, with that H adsorbed or gone as H₂ at 0.1 Pa, and always where we lack the H's energy. The layer is then taken to be complete, unless heat removes one of its molecules, or takes one over the top of a scission on a metal (other than a β hydrogen's), within a second, which may only thin it, and the precursor then has no rate. Nor has it where a form that wouldn't last crosses such a top, or loses one of two fragments other than H, sooner than it returns to the gas. Otherwise, where no form stays the surface is taken to be clean, though a few molecules may still break there, and where only another form does, whose layer wasn't calculated, the precursor has no rate. A layer is full by our own cut-off on what a further molecule gains, and a missing molecule's site is as it was before the inhibitor came. Further bonds, cross-links and reactions of a molecule's leftover ligands are left out, and only a few sorts of loss were searched. A form that has given off a by-product is assumed not to return, though on a hydroxylated oxide it might, by taking a neighbouring OH's proton.", "the_inhibitor's_fate": {"oxidised Ru": {"note": "These leave out its decomposition, which has no calculated rate.", "r²SCAN+rVV10": ["stays unless it decomposes", "stays unless it decomposes", "stays unless it decomposes"], "rev-vdW-DF2": ["stays unless it decomposes", "stays unless it decomposes", "stays unless it decomposes"], "optB88-vdW": ["stays unless it decomposes", "stays unless it decomposes", "stays unless it decomposes"]}, "SiO₂": {"r²SCAN+rVV10": ["reacts too slowly to stay", "reacts too slowly to stay", "reacts too slowly to stay"], "rev-vdW-DF2": ["reacts too slowly to stay", "reacts too slowly to stay", "reacts too slowly to stay"], "optB88-vdW": ["reacts too slowly to stay", "reacts too slowly to stay", "reacts too slowly to stay"], "HSE06-D3(BJ)": ["reacts too slowly to stay", "reacts too slowly to stay", "reacts too slowly to stay"], "ωB97M-V": ["reacts too slowly to stay", "reacts too slowly to stay", "reacts too slowly to stay"]}}, "log10_of_the_precursor's_uptake_on_oxidised Ru_over_that_on_SiO₂": {"without the inhibitor": {"r²SCAN+rVV10": [2.9, 3.1, "0.5 to 4.8"], "rev-vdW-DF2": [1.5, "0.7 to 2.5", "-1.2 to 4.7"], "optB88-vdW": [1.0, "0.4 to 2.1", "-1.5 to 4.3"], "spread": [1.9, 2.7, 2.0]}}, "at_250_C": {"the inhibitor": "By r²SCAN+rVV10, on oxidised Ru the inhibitor stays unless it decomposes, and on SiO₂ it reacts too slowly to stay. On oxidised Ru one more molecule would still lower the free energy, by about 0.5 eV, so a real layer may be denser, and may block better. On oxidised Ru the layer that we call full hides only 23% of the face, not counting any groups of the face's own. On oxidised Ru no rate is given for the layer's loss by heat or H₂.", "without the inhibitor": "By r²SCAN+rVV10, on oxidised Ru the precursor is taken up by reacting (O–H* + Ru(tmm)(CO)₃ → O–Ru(CO)₃(tmm·H)*), at about 10^-1 s⁻¹. On oxidised Ru that reaction may have an easier way than the one that is given, so the rate may be too low. On SiO₂ the precursor is taken up by reacting (O–H* + Ru(tmm)(CO)₃ → O–Ru(CO)₃(tmm·H)*), at about 10^-4 s⁻¹. Its calculated uptake is at least tenfold faster on oxidised Ru by r²SCAN+rVV10, but left undecided between the two by rev-vdW-DF2 and optB88-vdW."}}, "run_times": {"about": "Measured hours of all the calculations that this pair draws on, most of which other records share. A card is a GPU.", "programs": ["dft", "dft", "PET-MAD-S 1.6.0", "PET-OMat-S 1.0.0", "dft-python", "dft-python", "simple-dftd3 1.7"], "r²SCAN+rVV10": {"core_hours": 4134.52, "card_hours": 5.46}, "rev-vdW-DF2": {"core_hours": 259.67}, "optB88-vdW": {"core_hours": 289.06}, "HSE06-D3(BJ)": {"core_hours": 1.45, "card_hours": 0.14}, "ωB97M-V": {"core_hours": 5.39, "card_hours": 0.28}, "searches, and other runs": {"core_hours": 2021.35, "card_hours": 0.21}}}